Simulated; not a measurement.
{"series": "Impurities in place of the oxide's cation in the middle of the oxide, in a stack of monoclinic HfO₂(010) between TiN(001) electrodes, by the element", "what_changes": "the element", "about": "These values are gathered from the members' own records, and the series may have further members that aren't given here. A pair of members is compared in the methods that have both. The methods disagree on it if two put it in opposite orders, each by more than any stated margin, and it's otherwise too close to tell if one is within that margin. Signs are counted likewise. A percentage is null where the mean size is within the margin. Agreement between methods doesn't show that they're right.", "quantities": [{"quantity": "the formation energy at the electrode's Fermi level, with atoms from their elements, in eV", "methods_and_checks": ["Plane-wave PAW DFT, with waves that fade out about a cutoff of 510 eV and end at 561, a shifted 2×2×1 k-mesh and 0.2 eV of Gaussian smearing, extrapolated to none. The meta-GGA r²SCAN relaxed all the atoms, and so did the screened hybrid HSE06 for a defect that was put over 3.5 Å into the oxide. The other values, with the meta-GGA LAK's and the GGA PBEsol's, are single points on r²SCAN's structures. Each functional's last run had a search for lower electronic states, and a free spin unless a note says otherwise. A hybrid gives the oxide the widest gap of these, and is the least suited to the metal. Against 10 measured barriers for electrons, in stacks with stoichiometric interfaces, HSE06 was 1.34 eV off on average (42% of their size), mostly too low. That failed our check, as it did no better between like cases than predicting no change. Against 8 measured barriers for electrons, in stacks with oxidised interfaces, HSE06 was 0.80 eV off on average (25% of their size), mostly too low. That failed our check, as it did no better between like cases than predicting no change. A defect's shift of the barrier had the measured sign in 9 of 9 cases in HSE06, as a median over sites, though 7 of those medians were under 0.1 eV. No formation energy or size of a shift was checked. The cell is neutral, so any charge on the defect comes from the electrodes, whose Fermi level sets it. Every value is for this cell's 9.4 × 10¹³ defects per cm², with no correction to a lone defect. Inside the oxide that density favours smaller charges, lowers a positive defect's levels and raises a negative one's. No value has vibrations or temperature. The electrode has drawn O outwards, so that the oxide's outer layers are rebuilt and have O vacancies of their own. The site lies 10.6 Å from the electrode's outer plane at interface 1, in the monoclinic HfO₂, where Hf204 had seven O."], "members": [{"member": "Al", "note": "Its charge state is −1 in HSE06, LAK and r²SCAN. The clean oxide has filled states of its own in its gap, 0.6 eV under the Fermi level in r²SCAN.", "HSE06": 1.62, "LAK": 1.55, "r²SCAN": 1.64}, {"member": "La", "note": "Its charge state is −1 in HSE06, LAK and r²SCAN. The clean oxide has filled states of its own in its gap, 0.6 eV under the Fermi level in r²SCAN.", "HSE06": 0.68, "LAK": 1.08, "r²SCAN": 0.83}, {"member": "Ti", "note": "Its charge state is −1 in HSE06 and LAK. The clean oxide has filled states of its own in its gap, 0.6 eV under the Fermi level in r²SCAN.", "HSE06": 0.85, "LAK": 1.11, "r²SCAN": 1.32}], "agreement": {"margin": 0.05, "all methods": {"on_each_member's_sign": {"agree": 3, "disagree": 0}, "on_each_pair's_order": {"agree": 2, "disagree": 0, "too_close_to_tell": 1}}, "LAK against HSE06": {"on_each_member's_sign": {"agree": 3, "disagree": 0}, "on_each_pair's_order": {"agree": 2, "disagree": 0, "too_close_to_tell": 1}, "mean_difference": 0.197, "mean_absolute_difference_as_percent_of_the_mean_size": 23.2, "mean_absolute_difference_in_changes_between_members_as_percent_of_their_mean_size": 50.0}, "r²SCAN against HSE06": {"on_each_member's_sign": {"agree": 3, "disagree": 0}, "on_each_pair's_order": {"agree": 3, "disagree": 0}, "mean_difference": 0.213, "mean_absolute_difference_as_percent_of_the_mean_size": 20.3, "mean_absolute_difference_in_changes_between_members_as_percent_of_their_mean_size": 47.9}}}]}